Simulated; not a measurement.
{"property": "binding energies and charge levels of a defect pair", "host": "Hf₀.₅Zr₀.₅O₂ in hafnia's polar orthorhombic form, with Hf and Zr in alternate (001) planes", "formula": "HfZrO4", "space_group": "Pc", "defect": "La on a site of Hf next to Y on a site of Hf", "symbol": "La_Hf–Y_Hf", "method": "The defects' values and the gaps are calculated by DFT, and not measured. The main ones are the hybrid HSE06's, with PBE0's and r²SCAN's beside them where those were obtained. The program is the DFT code, a plane-wave PAW code, at 420 eV, with one mean-value k-point in each supercell. In every functional the cell is held at r²SCAN's lattice, and the host's sites and the distances between them are r²SCAN's. At each charge r²SCAN relaxed many starts in the small cell (sites, bonds made or broken, spins and random moves), and the best of those in the main cell. HSE06 then relaxed the best few at the charges that might be stable, with further starts where a carrier might settle on one atom. PBE0, whose gap is wider, relaxed HSE06's lowest states again. Charged cells have Kumagai and Oba's correction (Phys. Rev. B 89, 195205), by our own code, with the static permittivity. Band edges are the perfect crystal's in the same functional, a hybrid's from a coarse mesh plus r²SCAN's change to a fine one, and they aren't shifted to the measured gap. As a check of the size, r²SCAN's lowest structures were relaxed again in the large cell. There is no spin–orbit coupling, dispersion term or vibrational energy. Each run's spin is collinear and fixed. Open shells with no net spin were tried only on dangling bonds in a covalent crystal, or where some moments had turned over by themselves. Holes on separate anions were mostly tried only with parallel spins, so their net spin is undecided.", "known_error": "Against 60 measured levels of pairs, most of them in Si and none a deep one in an oxide, this method's HSE06 missed by 0.09 eV on average and by at most 0.42, so close levels or spins may be in the wrong order, and 14 of the 60 came out metastable or at or beyond a band's edge. Against 18 measured binding energies HSE06 missed by 0.21 eV on average and by at most 0.74, nearly always binding too strongly. Other functionals' values weren't checked against measurements. Levels in wide-gap oxides and nitrides are probably less sure, since they move with the share of exact exchange. The large cell moved about 95% of r²SCAN's levels and bindings by 0.09 eV or less, though it tends to move a layered host's further. Searching 61 defects again, with three times the random moves, found a lower state in HSE06 for 5 of them, by 0.2 to 0.5 eV, and at 7 of 183 stable charges.", "definitions": "The two parts are nearest neighbours of their kinds of site, and an interstitial lies beside its partner or on an atom beside it. A binding energy is the separate parts' energy less the pair's, so it's positive where they attract. At a fixed charge the parts share it in the cheapest way that their counted states allow, which may leave a hole (h⁺) or an electron (e⁻) to the crystal. At a given Fermi level each has its own stable charge, and electrons come and go at that level. A neutral defect is the lowest of its neutral state and its charged ones with their carriers given to the crystal, at the band's edge or self-trapped. Each charge has the lowest sites, shape and spin that were found for it, so a level may join states on unlike sites. Levels are thermodynamic. Stable charges, structures and unlabelled values are HSE06's. A level at or just beyond an edge is of a localised state, and may lie inside the real gap, above all where HSE06's is too narrow. Another functional's values are for the same charges, from its own valence band, and may lie outside its own gap. They're left out where no such state was obtained in it, or its lowest isn't counted. A state isn't counted if a carrier has over 30% of its weight spread on the far half of the atoms, so shallow, hydrogen-like levels are missing, and such a donor or acceptor shows as charged across the gap. Nor is one in which the host breaks down at an extreme charge, by joining its anions with more holes than the parts bring or by further atoms leaving their sites, though most that have a milder charge's shape do count, as do most pairs with v_O at +2. Such states weren't searched in full. A state's energy is its cell's less the perfect cell's, with its electrons exchanged at the valence band's top and no reservoir for its atoms. Its nearest atoms are in Å from its middle. An atom's moment is the spin in its share of the cell, which can be a neighbour's dangling bond's. A small v is a vacancy.", "notes_with_values_in_HSE06_unless_they_name_another_method": ["At charges of +5 and above the search is much less sure in this polar host. In HSE06, like defects in polar HfO₂ and Hf₀.₅Zr₀.₅O₂ differed there by up to 2 eV.", "Some of these results are doubtful; see the notes after them."], "band_gap_eV": {"HSE06": 5.58, "PBE0": 6.35, "r2SCAN": 4.47}, "binding_energies": {"at_fixed_charge": [{"reaction": "La_Hf(+1) + Y_Hf(+1) → La_Hf–Y_Hf(+2)", "binding_eV": {"HSE06": 0.83, "PBE0": 0.84, "r2SCAN": 0.25, "r2SCAN_in_the_large_cell": 0.29}}, {"reaction": "La_Hf(+1) + Y_Hf(0) → La_Hf–Y_Hf(+1)", "doubt": "Undecided, since in HSE06 it would move by -0.5 eV with the rearranged states that aren't counted.", "binding_eV": {"HSE06": 0.83, "PBE0": 0.84, "r2SCAN": 0.33, "r2SCAN_in_the_large_cell": 0.39}}, {"reaction": "La_Hf(0) + Y_Hf(0) → La_Hf–Y_Hf(0)", "doubt": "Undecided, since in HSE06 it would move by -0.5 eV with the rearranged states that aren't counted.", "binding_eV": {"HSE06": 0.81, "PBE0": 0.82, "r2SCAN": 0.34, "r2SCAN_in_the_large_cell": 0.37}}, {"reaction": "La_Hf(-1) + Y_Hf(-1) → La_Hf–Y_Hf(-2)", "binding_eV": {"HSE06": -0.18, "PBE0": -0.18, "r2SCAN": -0.19, "r2SCAN_in_the_large_cell": -0.2}}], "by_fermi_level_in_HSE06": [{"fermi_level": "the host's own trapped hole's", "reaction": "La_Hf(+2) + Y_Hf(+1) + e⁻ → La_Hf–Y_Hf(+2)", "binding_eV": {"HSE06": 0.78}}, {"fermi_level": "mid-gap", "reaction": "La_Hf(-1) + Y_Hf(-1) → La_Hf–Y_Hf(-2)", "binding_eV": {"HSE06": -0.18}}, {"fermi_level": "the conduction band's bottom", "reaction": "La_Hf(-1) + Y_Hf(-1) → La_Hf–Y_Hf(-2)", "binding_eV": {"HSE06": -0.18}}], "between_neutral_defects_in_HSE06": {"binding_eV": {"HSE06": 0.81}, "with_their_carriers_in_the_crystal": []}}, "stable_charges_in_HSE06": [2, 1, 0, -2], "charge_transition_levels": [{"transition": "(+2/+1)", "above_valence_band_eV": {"HSE06": 0.47, "PBE0": 0.85, "r2SCAN": -0.22, "r2SCAN_in_the_large_cell": -0.22}, "below_conduction_band_in_HSE06_eV": 5.11}, {"transition": "(+1/0)", "above_valence_band_eV": {"HSE06": 0.62, "PBE0": 1.0, "r2SCAN": 0.01, "r2SCAN_in_the_large_cell": 0.03}, "below_conduction_band_in_HSE06_eV": 4.97}, {"transition": "(0/-2)", "above_valence_band_eV": {"HSE06": 1.16, "PBE0": 1.55, "r2SCAN": 0.36, "r2SCAN_in_the_large_cell": 0.39}, "below_conduction_band_in_HSE06_eV": 4.42}], "levels_of_metastable_charges_between": [{"transition": "(0/-1)", "above_valence_band_eV": {"HSE06": 1.4, "r2SCAN": 0.4}, "below_conduction_band_in_HSE06_eV": 4.18}, {"transition": "(-1/-2)", "above_valence_band_eV": {"HSE06": 0.92, "r2SCAN": 0.32}, "below_conduction_band_in_HSE06_eV": 4.67}], "parts_alone": {"La_Hf": {"stable_charges_in_HSE06": [2, 1, 0, -1], "charge_transition_levels": [{"transition": "(+2/+1)", "above_valence_band_eV": {"HSE06": 0.4, "PBE0": 0.77, "r2SCAN": -0.23, "r2SCAN_in_the_large_cell": -0.2}, "below_conduction_band_in_HSE06_eV": 5.19}, {"transition": "(+1/0)", "above_valence_band_eV": {"HSE06": 0.6, "PBE0": 0.98, "r2SCAN": 0.01, "r2SCAN_in_the_large_cell": 0.01}, "below_conduction_band_in_HSE06_eV": 4.99}, {"transition": "(0/-1)", "above_valence_band_eV": {"HSE06": 0.73, "PBE0": 1.11, "r2SCAN": 0.15, "r2SCAN_in_the_large_cell": 0.17}, "below_conduction_band_in_HSE06_eV": 4.85}]}, "Y_Hf": {"stable_charges_in_HSE06": [1, 0, -1], "charge_transition_levels": [{"transition": "(+1/0)", "above_valence_band_eV": {"HSE06": 0.47, "PBE0": 0.84, "r2SCAN": -0.15, "r2SCAN_in_the_large_cell": -0.12}, "below_conduction_band_in_HSE06_eV": 5.11}, {"transition": "(0/-1)", "above_valence_band_eV": {"HSE06": 0.6, "PBE0": 0.98, "r2SCAN": 0.04, "r2SCAN_in_the_large_cell": 0.05}, "below_conduction_band_in_HSE06_eV": 4.98}]}}, "states": [{"method": "HSE06", "charge": 2, "stable_for_fermi_levels_eV": [0.0, 0.47], "net_spin_μB": 2, "structure": "One La lies on a 7-fold site of Hf, with 8 O at 2.29 to 2.82 Å. One Y lies 0.44 Å from a 7-fold site of Hf, with 8 O at 2.11 to 2.53 Å. Those two atoms are 3.75 Å apart. Of the host's other atoms, these have drawn together: O–O from 2.54 to 1.45 Å. Its largest moments, in μB, are 0.65 on O, 0.56 on O, 0.38 on O and 0.30 on O.", "energy_eV": {"HSE06": 21342.602}, "of_which_Kumagai_Oba_correction_eV": 0.054, "nearest_atoms": ["La 1.43 -1.20 -0.13", "Y -1.43 1.20 0.13", "O -2.64 2.48 1.29", "O -1.98 -0.53 -0.95", "O -0.25 0.11 1.71", "O 0.57 1.02 -0.89", "O 0.07 -2.48 1.20", "O -2.76 2.39 -1.38", "O 2.69 -2.77 -1.43", "O 0.13 2.35 -1.26", "O -0.13 -2.45 -1.47", "O 2.79 -2.71 1.21", "O 2.38 -0.11 1.83", "O 0.09 2.77 1.24", "O 3.55 -0.24 -0.94", "O -3.01 -0.20 1.53", "O 4.56 0.32 1.68", "O 5.83 0.28 -0.82"], "next_state_found": {"method": "HSE06", "higher_by_eV": {"HSE06": 0.08}, "net_spin_μB": 2, "structure": "One La lies on a 7-fold site of Hf, with 8 O at 2.26 to 2.95 Å. One Y lies on a 7-fold site of Hf, with 8 O at 2.12 to 2.89 Å. Those two atoms are 3.85 Å apart. Of the host's other atoms, these have drawn together: O–O from 2.72 to 1.46 Å. Its largest moments, in μB, are 0.64 on O, 0.54 on O, 0.39 on O and 0.28 on O."}}, {"method": "HSE06", "charge": 1, "stable_for_fermi_levels_eV": [0.47, 0.62], "net_spin_μB": 1, "structure": "One La lies on a 7-fold site of Hf, with 8 O at 2.30 to 2.78 Å. One Y lies 0.45 Å from a 7-fold site of Hf, with 8 O at 2.10 to 2.52 Å. Those two atoms are 3.72 Å apart. Of the host's other atoms, these have drawn together: O–O from 2.54 to 1.45 Å. Its largest moments, in μB, are 0.59 on O and 0.35 on O.", "energy_eV": {"HSE06": 21343.07}, "of_which_Kumagai_Oba_correction_eV": -0.012, "nearest_atoms": ["La 1.41 -1.20 -0.13", "Y -1.41 1.20 0.13", "O -2.62 2.48 1.29", "O -1.93 -0.55 -0.94", "O 0.58 1.04 -0.89", "O -0.22 0.10 1.70", "O 0.08 -2.50 1.22", "O -2.73 2.39 -1.38", "O 3.34 -0.22 -1.00", "O 0.14 2.38 -1.27", "O -0.12 -2.48 -1.47", "O 2.69 -2.80 -1.43", "O 2.39 -0.14 1.85", "O 0.12 2.76 1.23", "O 2.81 -2.72 1.21", "O -2.97 -0.21 1.53", "O 4.59 0.28 1.65"], "next_state_found": {"method": "HSE06", "higher_by_eV": {"HSE06": 0.08}, "net_spin_μB": 1, "structure": "One La lies on a 7-fold site of Hf, with 8 O at 2.29 to 2.96 Å. One Y lies 0.44 Å from a 7-fold site of Hf, with 8 O at 2.10 to 2.59 Å. Those two atoms are 3.76 Å apart. Of the host's other atoms, these have drawn together: O–O from 2.54 to 1.46 Å. Its largest moments, in μB, are 0.63 on O and 0.32 on O."}}, {"method": "HSE06", "charge": 0, "stable_for_fermi_levels_eV": [0.62, 1.16], "net_spin_μB": 0, "structure": "One La lies on a 7-fold site of Hf, with 8 O at 2.30 to 2.89 Å. One Y lies 0.44 Å from a 7-fold site of Hf, with 8 O at 2.10 to 2.58 Å. Those two atoms are 3.72 Å apart. Of the host's other atoms, these have drawn together: O–O from 2.54 to 1.45 Å.", "energy_eV": {"HSE06": 21343.686}, "of_which_Kumagai_Oba_correction_eV": 0, "nearest_atoms": ["La 1.42 -1.20 -0.10", "Y -1.42 1.20 0.10", "O -2.62 2.47 1.28", "O -1.94 -0.56 -0.96", "O -0.37 0.14 1.73", "O 0.58 1.02 -0.91", "O 0.06 -2.50 1.21", "O -2.75 2.39 -1.40", "O 3.37 -0.25 -0.98", "O 2.19 -0.30 1.93", "O 0.13 2.35 -1.29", "O -0.12 -2.48 -1.48", "O 2.69 -2.81 -1.44", "O 0.14 2.73 1.22", "O 2.82 -2.74 1.19", "O -3.03 -0.24 1.52"], "next_state_found": {"method": "HSE06", "higher_by_eV": {"HSE06": 0.08}, "net_spin_μB": 0, "structure": "One La lies on a 7-fold site of Hf, with 8 O at 2.21 to 3.04 Å. One Y lies on a 7-fold site of Hf, with 7 O at 2.12 to 2.31 Å. Those two atoms are 3.87 Å apart. Of the host's other atoms, these have drawn together: O–O from 2.72 to 1.46 Å."}}, {"method": "HSE06", "charge": -1, "stable_for_fermi_levels_eV": null, "net_spin_μB": 1, "structure": "One La lies on a 7-fold site of Hf, with 8 O at 2.29 to 2.98 Å. One Y lies on a 7-fold site of Hf, with 8 O at 2.15 to 2.94 Å. Those two atoms are 3.73 Å apart. Its largest moments, in μB, are 0.55 on O and 0.38 on O.", "energy_eV": {"HSE06": 21345.089}, "of_which_Kumagai_Oba_correction_eV": 0.153}, {"method": "HSE06", "charge": -2, "stable_for_fermi_levels_eV": [1.16, 5.58], "net_spin_μB": 0, "structure": "One La lies on a 7-fold site of Hf, with 8 O at 2.24 to 3.00 Å. One Y lies on a 7-fold site of Hf, with 8 O at 2.14 to 3.06 Å. Those two atoms are 3.61 Å apart.", "energy_eV": {"HSE06": 21346.006}, "of_which_Kumagai_Oba_correction_eV": 0.444, "nearest_atoms": ["La 1.30 1.25 -0.01", "Y -1.30 -1.25 0.01", "O -2.18 -2.99 -0.87", "O -2.71 -0.10 1.29", "O 0.44 3.11 -0.89", "O -0.25 0.11 -1.43", "O -0.63 -2.28 1.93", "O -0.07 0.09 1.42", "O 0.58 -2.25 -0.83", "O 3.26 2.29 -0.89", "O -2.92 -0.10 -1.34", "O 2.01 2.23 2.06", "O 2.58 -0.30 -1.38", "O 2.73 -0.24 1.32"], "next_state_found": {"method": "HSE06", "higher_by_eV": {"HSE06": 0.04}, "net_spin_μB": 0, "structure": "One La lies on a 7-fold site of Hf, with 8 O at 2.19 to 3.00 Å. One Y lies on a 7-fold site of Hf, with 7 O at 2.17 to 2.34 Å. Those two atoms are 3.71 Å apart."}}], "search": {"charges_tried": [-8, -7, -6, -5, -4, -3, -2, -1, 0, 1, 2], "r2SCAN_relaxations_in_the_small_cell": 679, "r2SCAN_relaxations_in_the_main_cell": 79, "HSE06_relaxations": 62}, "host_crystal": {"lattice": "relaxed in r²SCAN", "primitive_cell_Å": ["0.0000 5.0513 0.0000", "-0.0078 0.0000 5.0786", "5.2656 0.0000 -0.0080"], "atoms_Å": ["Hf 0.1747 1.1744 0.0010", "Zr 5.1052 3.8692 2.5347", "Zr 2.4724 1.1821 2.5387", "Hf 2.8075 3.8769 -0.0031", "O 0.6838 2.1651 1.8207", "O 4.5383 2.8609 4.3656", "O 1.9054 2.1904 4.3696", "O 3.3166 2.8862 1.8166", "O 1.2180 4.8622 3.8199", "O 4.0558 0.1906 1.2611", "O 1.4230 4.8608 1.2651", "O 3.8508 0.1891 3.8159"], "static_permittivity_in_r2SCAN_xx_yy_zz": [20.5, 25.8, 24.5], "supercells": {"small": {"atoms": 96, "nearest_image_Å": 10.5}, "main": {"atoms": 144, "nearest_image_Å": 12.5, "matrix": [[-2, 1, -1], [1, -2, -1], [-1, -2, 1]], "k_point": [0.188, 0.187, -0.25]}, "large": {"atoms": 312, "nearest_image_Å": 16}}}, "notes_on_the_results": {"notes_with_values_in_HSE06_unless_they_name_another_method": ["La_Hf–Y_Hf(+2) has more bonds between the host's anions than at -2, so its further holes may be held by the rearranged host as much as by the defect.", "La_Hf–Y_Hf(+1) has more bonds between the host's anions than at -2, so its further holes may be held by the rearranged host as much as by the defect.", "As the cell gives it, La_Hf–Y_Hf would also take the charge -4 within 0.5 eV of the conduction band. That isn't counted, as those electrons may be the host's own, and so may those of any level as near to that band.", "La_Hf–Y_Hf(+2) has a state in which atoms of the host have joined or left their sites to take the further holes, which isn't counted. It would lie under the less positive charges for a Fermi level below 1.01 eV. The state that is given lies 0.93 eV above it.", "La_Hf(+2) has another spin within 0.1 eV, so its spin is undecided.", "As the cell gives it, La_Hf would also take the charge -3 and -5 within 0.5 eV of the conduction band. That isn't counted, as those electrons may be the host's own, and so may those of any level as near to that band.", "La_Hf(+1) has a state in which atoms of the host have joined or left their sites to take the further holes, which isn't counted. It would lie under the less positive charges for a Fermi level below 0.93 eV. The state that is given lies 0.53 eV above it.", "La_Hf(+2) has a state in which atoms of the host have joined or left their sites to take the further holes, which isn't counted. It would lie under the less positive charges for a Fermi level below 0.77 eV. The state that is given lies 0.60 eV above it.", "As the cell gives it, Y_Hf would also take the charge -5 within 0.5 eV of the conduction band. That isn't counted, as those electrons may be the host's own, and so may those of any level as near to that band.", "Y_Hf(+1) has a state in which atoms of the host have joined or left their sites to take the further holes, which isn't counted. It would lie under the less positive charges for a Fermi level below 0.85 eV. The state that is given lies 0.62 eV above it.", "Y_Hf(+2) has a state in which atoms of the host have joined or left their sites to take the further holes, which isn't counted. It would lie under the less positive charges for a Fermi level below 0.67 eV.", "In HSE06 the host traps a hole by itself, 0.34 eV from the band's edge, so a further one that a defect holds no more than 0.05 eV deeper isn't counted."]}, "run_times": ["search of many r²SCAN relaxations, four at a time, in the small cell, 13 runs (96 atoms): 1,445 to 6,370 s each on 16 vCPUs (AMD EPYC, Intel Xeon).", "r²SCAN relaxation, in the main cell, 80 runs: 67 to 537 s each on 8 vCPUs (AMD EPYC, Intel Xeon).", "HSE06 band edges, in the primitive cell (12 atoms): 27 s on 32 vCPUs (AMD EPYC).", "r²SCAN band edges, in the primitive cell, 2 runs (12 atoms): 9 to 48 s each on 32 vCPUs (AMD EPYC).", "HSE06 relaxation, in the main cell, 63 runs: 7 to 38 s each on one H100.", "r²SCAN relaxation, in the large cell: 78 s on 32 vCPUs (AMD EPYC).", "r²SCAN relaxation, in the large cell, 6 runs: 7 to 15 s each on one H100.", "PBE0 relaxation, in the main cell, 7 runs: 6 to 11 s each on one H100.", "PBE0 band edges, in the primitive cell (12 atoms): 24 s on 32 vCPUs (AMD EPYC)."]}